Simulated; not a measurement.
{"formula": "V2I3Br", "space_group": "C2/m", "property": "effective masses", "method": {"name": "r²SCAN+U+rVV10 without spin–orbit coupling or phonons, as the bare bands' conductivity masses, averaged over each edge's carriers at 300 K", "program": "The DFT code and BoltzTraP2 26.3.1"}, "notes": ["The layers lie in the bc plane.", "A carrier's mass is the harmonic mean over directions.", "The distance to the next band is the least at one k-point, among the states within 0.1 eV of the edge.", "Spin–orbit coupling on its heavy atoms can change the masses markedly.", "The moments are held in their order, which a real crystal may have lost at 300 K. Another order, even of nearly the same energy, can halve or double a heavy mass.", "These masses can depend strongly on the U, and with the same U two codes differed by a quarter in one of our tests. Real carriers in such a crystal may hop as small polarons, which are left out.", "The remaining notes are on the crystal's structure and ground state.", "In our tests on five chlorides and bromides, the gap in r²SCAN with a U was up to 1.5 eV too narrow.", "r²SCAN+U+rVV10 can choose the wrong magnetic order, or give one to a crystal that really has none."], "caution": "Some of these results are doubtful; see the notes after them.", "values": {"electron_mass_mₑ": 2.6, "electron_masses_by_direction_mₑ": {"along b": 1.2, "normal to the ab plane": 5.3, "along a": 7.1}, "electron_mass_within_layers_mₑ": 2.0, "electron_density_of_states_mass_mₑ": 5.4, "effective_density_of_conduction_states_at_300_K_per_cm3": 3.2e+20, "distance_to_the_next_conduction_band_of_its_spin_eV": 0.0, "hole_mass_mₑ": 9.6, "hole_masses_by_direction_mₑ": {"along b": 6.1, "at 8° from c": 10, "at 8° from the normal to the bc plane": 19}, "hole_mass_within_layers_mₑ": 7.8, "hole_density_of_states_mass_mₑ": 4.8, "effective_density_of_valence_states_at_300_K_per_cm3": 2.7e+20, "distance_to_the_next_valence_band_of_its_spin_eV": 0.0}, "structure": {"cell": {"a": 17.616, "b": 4.032, "c": 13.751, "beta": 129.77}, "sites": [["V", "4i", 0.2484, 0, 0.1286], ["V", "4i", 0.2528, 0, 0.6287], ["I", "4i", 0.1228, 0, 0.1903], ["I", "4i", 0.3719, 0, 0.5523], ["I", "4i", 0.3697, 0, 0.0595], ["Br", "4i", 0.1472, 0, 0.7064]], "relaxed_in": "r²SCAN+U+rVV10 (U = 1 eV on V)", "starting_structure": "a guess, made by putting other elements into another crystal's structure, and relaxing or resizing it with learned potentials"}, "ground_state": {"method": "r²SCAN+U+rVV10", "program": "dft", "energy_above_hull_meV_per_atom": 12, "magnetic_order": "antiferromagnetic", "kind_of_order_is_decided_in_this_method": false}, "notes_on_the_results": {"notes": ["The magnetic cell is twice as large as the crystal's primitive cell. That folds the bands, so the next band can be the same one, brought from another wavevector.", "The remaining notes are on the crystal's structure and ground state.", "The magnetic order is undecided, since the lowest states are too close to rank with confidence."], "on_the_method": {"known_error": "We have no test on magnets or on bands as narrow as its holes', whose masses depend strongly on the functional and the U, and whose real carriers often hop as small polarons."}}, "run_times": {"this_property": ["r²SCAN+U+rVV10 single point with band energies, 8 runs (24 atoms, 80 k-points, spin-polarised): from 44 s (bands at 1 k-point) to 7.8 min (bands at 191 k-points) on 16 vCPUs (Intel Xeon), summing to 36 min.", "BoltzTraP2, band interpolation and Boltzmann transport (24 atoms, 40 bands, 430 irreducible k-points): 10 s on 4 vCPUs (AMD EPYC).", "Together these used 9.7 vCPU-hours."]}}